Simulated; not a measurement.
{"property": "binding of a point defect to a dislocation", "host": "SiC", "host_structure": "zinc-blende", "dislocation": "30° Shockley partial", "burgers_vector": "1/6⟨112⟩, 1.78 Å long", "line": "⟨110⟩", "glide_plane": "{111}", "core": "C core", "form": "glide set, with its core atoms paired along the line", "defect": "O in place of C", "series": ["Substitutes for C, and its vacancy, at the 30° Shockley partial (C core) in 3C-SiC, by defect", "O in place of C at the dislocations of 3C-SiC, by dislocation"], "definition": "The defect's energy in the perfect crystal less that at its best place found at the core, each over the same cell without it, so that a positive value means attraction. The defect is defined by the atoms added and removed, and may take any shape. The main value has the Fermi level at the middle of each method's own gap, and on each side the charge that HSE06 makes stable there, among those found. The cores' own bands keep their filling.", "cell": "A periodic cell of 576 atoms, 12.3 Å long along the line, has two straight dislocations of opposite sign, joined by a ribbon of intrinsic stacking fault. Each lies 15 Å from the nearest other, and the cell was strained to cancel its mean stress, except along the line. The two cores are chemically unlike. One dislocation takes the defect.", "method": "Plane-wave PAW DFT in our DFT code, at 0 K, with no vibrations or spin–orbit coupling. Every run has a cutoff of 330 eV (the middle of its fade, and below the program's default for many elements) and Gaussian smearing of 0.01 eV. r²SCAN relaxed the structures, at its own lattice. The values in HSE06 and a dielectric-dependent r²SCAN hybrid (15.3% exact exchange, which is 1/ε∞ in r²SCAN) are single points on those. Each supercell's energy follows our DFT code's search for lower electronic states, magnetic ones included. The reference is a perfect supercell of 576 atoms with the same length along the line. Forces are under 0.02 eV/Å, at the k-point (¼, ¼, ¼). Charged cells have Kumagai and Oba's correction, with r²SCAN's static permittivity (a mean of 9.8), and the two cells are aligned by the potential at the atoms farthest from the cores. A charge counts only where our own test finds its carriers bound to the defect, and not spread through the cell or along a core. A carrier that only a hybrid's own relaxation would trap is missed.", "search": "At the core the learned potential PET-MAD made 62 relaxations, from unlike sites and from random leaps. At each charge of the main search another learned potential relaxed 42 starts. DFT relaxed 13 structures: the lowest of those and some sites picked for their strain or bonding, and at other charges its own lowest and some with a bond opened. The perfect crystal was searched likewise, with 11 in DFT.", "known_errors": "This kind of calculation missed its small check against measurements. In Si, r²SCAN binds neutral O 44% and neutral B 90% more strongly than measured, and neutral Au 53% more weakly, though measurements average over sites. A weaker check of sites, mostly against images of nitride alloys, passed with 9 of 10: in eight cases in GaN, AlN and diamond (four from one experiment) r²SCAN puts the solute on the observed side of the core, as its size alone would, and in GaN it picks the dislocation that gathers more Al, but not the one that gathers more Mg. Binding energies in other hosts, and the charge levels, are unchecked. In 15 repeats, a cell with 1.8 times the atoms changed r²SCAN's binding by 0.025 eV (3%) on average, and by up to 0.08 eV (20%) for a charged dopant in GaAs. In 5, a longer line changed it by 0.016 eV (1%) on average. In 29 random cases, two searches from different seeds, one twice as wide and neither with exchanges of atoms, gave main values within 0.05 eV in 25. For a vacancy and an interstitial in SiC they differed by 0.6 and 0.7 eV (19 and 66%). In 6 cases the energy at some charge differed by over 0.1 eV, so the other charges and the levels are less sure. On 67 bindings in 14 semiconductors, r²SCAN in VASP differed by 0.024 eV (2%) on average, and at most by 0.18 eV (43%), for Cu in InP. That leaves out five in which VASP ended in another spin state, and those in which it gave no value. In 58 tests of r²SCAN, PBEsol and RPBE on small cells, these settings gave forces within 0.5% of those at 600 eV with the default cores.", "charge": {"at_the_core": 1, "in_the_perfect_crystal": 2}, "binding_energy_eV": {"r²SCAN": 2.95, "HSE06": 2.6, "dielectric-dependent r²SCAN hybrid": 2.98}, "agreement": "All find attraction. They span 0.38 eV, or 13% of their mean size.", "by_charge": {"+2": {"r²SCAN at the core": "changes the other dislocation's bonds, probably by passing carriers to it", "r²SCAN in the perfect crystal": "4 Si at 2.00–2.01 Å, 0.0 μB"}, "+1": {"r²SCAN at the core": "3 Si at 1.81–1.82 Å, 1.0 μB", "r²SCAN in the perfect crystal": "4 Si at 2.00–2.02 Å, 1.0 μB", "binding_eV": {"r²SCAN": 3.52, "HSE06": 3.37}}, "0": {"r²SCAN at the core": "3 Si at 1.80–1.83 Å, 0.0 μB", "r²SCAN in the perfect crystal": "4 Si at 2.01–2.03 Å, 0.0 μB", "binding_eV": {"r²SCAN": 4.22, "HSE06": 4.2}}, "−1": {"r²SCAN at the core": "leaves electrons in a band", "r²SCAN in the perfect crystal": "leaves electrons in a band"}, "−2": {"r²SCAN at the core": "leaves electrons in a band", "r²SCAN in the perfect crystal": "leaves electrons in a band"}}, "charge_levels": {"about": "Transitions between the charges that count, in eV above the perfect crystal's valence edge, so with no shallow, hydrogen-like ones. HSE06 has only the charges that r²SCAN makes stable, or nearly so, in or near its gap, at the core or in the crystal. The core's are given only within the window in which the clean core stays neutral, as judged by the clean array's bands and by opening a bond to trap two carriers.", "r²SCAN": {"crystal's_gap": 1.72, "in_the_perfect_crystal": {"+2/+1": 1.43, "+1/0": 1.69}, "window": [0.49, 1.72], "at_the_core": {"+1/0": 0.99}, "binding_eV_with_the_Fermi_level_at_the_window's_ends": [2.58, 4.22]}, "HSE06": {"crystal's_gap": 2.23, "in_the_perfect_crystal": {"+2/+1": 1.88, "+1/0": 2.18}, "window": [0.53, 2.23], "at_the_core": {"+1/0": 1.35}, "binding_eV_with_the_Fermi_level_at_the_window's_ends": [2.02, 4.2]}}, "by_place": {"about": "r²SCAN's binding at each unlike place that it relaxed, with the charge 0 there and in the perfect crystal.", "columns": ["x from the core's middle (Å)", "y", "the clean site's volume (% over the crystal's)", "nearest atoms", "binding (eV)"], "rows": [[-0.2, -0.5, -3.5, "3 Si at 1.80–1.83 Å", 4.22], [-0.2, -0.5, -4.2, "3 Si at 1.80–1.82 Å", 4.21], [-0.2, -0.5, -3.5, "3 Si at 1.81–1.83 Å", 4.0], [-2.0, 1.8, 7.1, "2 Si at 1.66 Å", 1.02], [0.5, -3.1, -6.5, "3 Si at 1.78–1.85 Å", 0.3], [7.6, 7.1, 0.2, "3 Si at 1.88–1.90 Å", -0.06, "between the dislocations"]]}, "structures_in_r²SCAN": {"about": "Of the main states. Atoms are given in Å from the guest, with z along the line, and at the core y normal to {111}. The crystal's nearest neighbours are 1.89 Å apart. A Löwdin charge depends on its basis, and suits only a comparison of the two places.", "clean_core": {"period_ang": 6.16, "in_6.16_ang_of_line": {"rings_of_3_4_5_or_7_atoms": {"5": 3}, "atoms_without_their_four_usual_neighbours": {"C bonded to 1 C and 3 Si": 2}}, "shortest_and_longest_bonds_ang": {"Si–C": [1.81, 1.98], "C–C": [1.74, 1.74]}, "least_and_greatest_bond_angle_deg": [89, 128]}, "at_the_core": {"ang_from_the_core's_middle": 0.6, "side": "the extra half-plane's (compressed)", "clean_site's_Voronoi_volume_percent_over_the_crystal's": -4.2, "clean_site's_neighbours": {"C": 1, "Si": 3}, "electron's_potential_energy_at_the_clean_site_over_the_far_atoms'_eV": -0.61, "nearest_atoms": "3 Si at 1.81–1.82 Å", "ang_off_its_site": 0.7, "host_atoms_that_moved_over_0.3_bonds": 1, "Lowdin_charge_e": -0.72, "moment_added_to_the_cell_muB": 1.0, "guest's_Hirshfeld_moment_muB": 0.01, "charge_correction_eV": 0.09, "atoms": ["O 0.00 0.00 0.00", "Si -0.01 -1.81 0.02", "Si -1.60 0.79 0.33", "Si 1.61 0.79 -0.30", "C -2.43 0.16 -1.26", "C 2.48 0.16 1.25", "C 0.84 -2.33 -1.56", "C -1.77 -2.35 0.15", "C 0.85 -2.37 1.54", "C 1.38 2.62 -0.58", "C -1.36 2.64 0.62", "C 2.46 0.16 -1.82", "C -2.48 0.16 1.85", "C -0.01 0.03 3.13", "Si 1.59 0.80 2.79", "Si -1.57 0.78 -2.87"]}, "in_the_perfect_crystal": {"nearest_atoms": "4 Si at 2.00–2.01 Å", "ang_off_its_site": 0.0, "host_atoms_that_moved_over_0.3_bonds": 0, "Lowdin_charge_e": -0.68, "moment_added_to_the_cell_muB": 0.0, "charge_correction_eV": 0.39, "atoms": ["O 0.00 0.00 0.00", "Si -0.94 0.67 -1.63", "Si -0.94 0.67 1.64", "Si 0.00 -2.01 0.00", "Si 1.90 0.67 0.00", "C -2.65 -0.01 -1.52", "C -0.88 2.50 -1.52", "C -2.65 -0.01 1.53", "C -0.88 2.50 1.53", "C -1.77 -2.50 0.00", "C 0.01 -0.01 -3.06", "C 0.89 -2.50 -1.53", "C 1.76 2.50 0.00", "C 2.65 -0.01 -1.53", "C 0.89 -2.50 1.54", "C 2.65 -0.01 1.54", "C 0.01 -0.01 3.06"]}}, "run_times": ["r²SCAN relaxation of the host alone in the dipole's cell, with a search for lower electronic states, in our DFT code (576 atoms): 290 s on 16 vCPUs (AMD EPYC).", "a search of a defect's sites and shapes, with the learned potential PET-MAD, 2 runs (576 atoms): 303 to 378 s each on 16 vCPUs (AMD EPYC).", "r²SCAN relaxation of the defect in the dipole's cell, with a search for lower electronic states, in our DFT code, 13 runs (576 atoms): 20 to 80 s each on one H100.", "relaxations with a learned potential, and not DFT, 10 runs (576 atoms): 4 to 13 s each on one shared H100.", "r²SCAN relaxation of the host after the guest has left, in the dipole's cell, with a search for lower electronic states, in our DFT code, 2 runs (576 atoms): 21 s each on one H100.", "HSE06 single point of the defect in the dipole's cell, with a search for lower electronic states, in our DFT code, 2 runs (576 atoms): 31 s each on one H100.", "HSE06 single point of the host alone in the dipole's cell, with a search for lower electronic states, in our DFT code (576 atoms): 27 s on one H200.", "r²SCAN relaxation of carriers that the clean core traps, in the dipole's cell, with a search for lower electronic states, in our DFT code, 2 runs (576 atoms): 24 to 25 s each on one H100.", "HSE06 single point of carriers that the clean core traps, in the dipole's cell, with a search for lower electronic states, in our DFT code (576 atoms): 36 s on one H100.", "dielectric-dependent r²SCAN hybrid single point of the defect in the dipole's cell, with a search for lower electronic states, in our DFT code (576 atoms): 39 s on one H100.", "dielectric-dependent r²SCAN hybrid single point of the host alone in the dipole's cell, with a search for lower electronic states, in our DFT code (576 atoms): 38 s on one H200.", "r²SCAN relaxation of the host alone in the perfect supercell, with a search for lower electronic states, in our DFT code (576 atoms): 245 s on 16 vCPUs (AMD EPYC).", "r²SCAN relaxation of the defect in the perfect supercell, with a search for lower electronic states, in our DFT code, 11 runs (576 atoms): 18 to 35 s each on one H100.", "HSE06 single point of the defect in the perfect supercell, with a search for lower electronic states, in our DFT code, 3 runs (576 atoms): 29 to 31 s each on one H100.", "HSE06 single point of the host alone in the perfect supercell, with a search for lower electronic states, in our DFT code (576 atoms): 29 s on one H200.", "dielectric-dependent r²SCAN hybrid single point of the defect in the perfect supercell, with a search for lower electronic states, in our DFT code (576 atoms): 39 s on one H100.", "dielectric-dependent r²SCAN hybrid single point of the host alone in the perfect supercell, with a search for lower electronic states, in our DFT code (576 atoms): 36 s on one H200."]}